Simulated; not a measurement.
{"formula": "AgAu2Zn", "space_group": "Imm2", "property": "electric field gradients and quadrupole couplings", "method": {"name": "r²SCAN", "program": "dft", "known_error": "These runs use's own PAW data, which differ from the ground state's."}, "notes": ["The gradients are for atoms at rest. Vzz is the tensor's principal value of largest size. A coupling is the size of eQVzz/h, for the isotope's tabulated quadrupole moment Q (Stone, IAEA, INDC(NDS)-0833, 2021). A site's number counts its element's sites in the structure's order.", "Spin–orbit coupling is left out, which can move the gradients at and beside Au. In our tests it moved some heavy elements' by next to nothing, and Bi's in Bi₂Se₃ by over half."], "caution": "Some of these results are doubtful; see the notes after them.", "values": {"sites": {"Ag": {"Vzz_1e21_V_per_m2": 2.47, "asymmetry": 0.83}, "Au1": {"Vzz_1e21_V_per_m2": 2.04, "asymmetry": 0.86, "Vzz_axis": "along a", "isotope": "197Au", "quadrupole_coupling_size_MHz": 27.0, "highest_NQR_line_MHz": 15.0}, "Au2": {"Vzz_1e21_V_per_m2": -10.2, "asymmetry": 0.77, "Vzz_axis": "along c", "isotope": "197Au", "quadrupole_coupling_size_MHz": 135, "highest_NQR_line_MHz": 73.7}, "Zn": {"Vzz_1e21_V_per_m2": -1.1, "asymmetry": 0.61, "isotope": "67Zn", "quadrupole_coupling_size_MHz": 3.24, "highest_NQR_line_MHz": 0.913}}}, "structure": {"cell": {"a": 3.831, "b": 4.154, "c": 8.35}, "sites": [["Ag", "2a", 0, 0, 0], ["Au", "2a", 0, 0, 0.48], ["Au", "2b", 0, 0.5, 0.2392], ["Zn", "2b", 0, 0.5, 0.7441]], "relaxed_in": "r²SCAN", "starting_structure": "a calculated one from the Alexandria database"}, "ground_state": {"method": "r²SCAN", "program": "dft", "energy_above_hull_meV_per_atom": 35, "magnetic_order": "none"}, "notes_on_the_results": {"notes": ["By Löwdin's projections in the DFT code, Au1's d orbitals hold 9.79 electrons, and dxy + dx²−y² − (dxz + dyz)/2 − dz² is 0.00, with z along the axis of Vzz; Au2's d orbitals hold 9.80 electrons, and dxy + dx²−y² − (dxz + dyz)/2 − dz² is 0.00, with z along the axis of Vzz. These counts move charge from anions to cations, so they compare only between sites with like neighbours, and to about 0.03 electron. A positive imbalance makes Vzz more positive, but uneven p orbitals, which aren't counted, often outweigh it.", "The gradient at Au1 and Au2 is less sure than the known error says. Those of linear gold(I) were 11 to 38% too small, and those of square-planar gold(III) up to 1.9 mm/s off, most of all where the measured one is near zero.", "At Ag and Zn, a coarser mesh of k-points may change the gradient by up to a quarter, or by 0.04 × 10²¹ V/m² where it is small.", "Where the asymmetry is near 1, Vzz's sign and axis say little.", "The remaining notes are on the crystal's structure and ground state.", "The crystal lies 35 meV per atom above another structure of this formula, one built by analogy with a form of CuAgAu₂, in space group P4/mmm."]}, "run_times": {"this_property": ["r²SCAN single point with electric field gradients (4 atoms, 16,000 k-points): 1.9 min on 16 vCPUs (Intel Xeon).", "r²SCAN single point with electric field gradients on a coarser k-mesh as a check (4 atoms, 6,000 k-points): 42 s on 4 vCPUs (Intel Xeon).", "r²SCAN single point (4 atoms, 3,072 k-points): 98 s on 4 vCPUs (Intel Xeon).", "Together these used 39 vCPU-minutes."]}}